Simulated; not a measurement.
{"formula": "ScGaI4", "space_group": "C2/m", "property": "effective masses", "method": {"name": "r²SCAN+rVV10 without spin–orbit coupling or phonons, as the bare bands' conductivity masses, averaged over each edge's carriers at 300 K", "program": "The DFT code and BoltzTraP2 26.3.1"}, "notes": ["The layers lie in the bc plane.", "A carrier's mass is the harmonic mean over directions.", "The distance to the next band is the least at one k-point, among the states within 0.1 eV of the edge.", "Spin–orbit coupling on its heavy atoms can change the masses markedly.", "Values are capped at 50 mₑ. A heavier mass is only rough, and the interpolation's noise can make it far too light.", "Coordinates of k are in the reciprocal axes of the conventional cell."], "caution": "Some of these results are doubtful; see the notes after them.", "structure": {"cell": {"a": 15.279, "b": 4.228, "c": 7.828, "beta": 118.25}, "sites": [["Sc", "2a", 0, 0, 0], ["Ga", "2d", 0, 0.5, 0.5], ["I", "4i", 0.1241, 0, 0.8236], ["I", "4i", 0.3753, 0, 0.7334]], "relaxed_in": "r²SCAN+rVV10", "starting_structure": "a calculated one from the Alexandria database"}, "values": {"electron_mass_mₑ": 1.4, "electron_masses_by_direction_mₑ": {"along b": 0.49, "at 28° from the normal to the ab plane": 27, "at 8° from [10−1]": "over 50"}, "electron_mass_within_layers_mₑ": 0.97, "electron_density_of_states_mass_mₑ": 5.5, "effective_density_of_conduction_states_at_300_K_per_cm3": 3.2e+20, "conduction_bottom_at": "Γ", "distance_to_the_next_conduction_band_eV": 0.68, "hole_mass_mₑ": 0.45, "hole_masses_by_direction_mₑ": {"at 7° from c": 0.26, "along b": 0.51, "at 7° from the normal to the bc plane": 1.2}, "hole_mass_within_layers_mₑ": 0.35, "hole_density_of_states_mass_mₑ": 0.51, "effective_density_of_valence_states_at_300_K_per_cm3": 9.1e+18, "valence_top_at": "zone-boundary point k = (0, 0, 0.5)", "distance_to_the_next_valence_band_eV": 1.38}, "ground_state": {"method": "r²SCAN+rVV10", "program": "dft", "energy_above_hull_meV_per_atom": 60, "magnetic_order": "none"}, "notes_on_the_results": {"notes": ["Electrons, whose edge lies at Γ: 0.49 mₑ along b, 26.6 at 28° from the normal to the ab plane and 640 at 8° from [10−1], with a harmonic mean of 1.43. Within the layers the mass runs from 0.49 mₑ along b to 80 along c, with a harmonic mean of 0.97, or 0.96 with the heavier counted as 50. Their density-of-states mass, with all bands and valleys, is 5.49 mₑ. At the edge's own wavevector, the next band lies 0.82 eV higher. Among the states within 0.1 eV of the edge, that vertical distance falls to about 0.68 eV.", "The gap of these bands, 0.59 eV, is well under HSE06's with spin–orbit coupling, 1.10, so a light band's mass is probably too light.", "The remaining notes are on the crystal's structure and ground state.", "At its size, the gap in r²SCAN+rVV10 is typically 20 to 40% too narrow, by our tests, and can be under half the real one."], "on_the_method": {"known_error": "These bands' gap is far from HSE06's, which our tests don't cover, and a light band's mass can then be off by a factor of two or more."}}, "run_times": {"this_property": ["r²SCAN+rVV10 single point with band energies (6 atoms, 108 k-points, bands at 72 k-points): 15 s on 4 vCPUs (Intel Xeon).", "r²SCAN+rVV10 single point with band energies, 4 runs (6 atoms, 108 k-points): from 10 s (bands at 320 k-points) to 18 s (bands at 258 k-points) on 16 vCPUs (Intel Xeon), summing to 54 s.", "BoltzTraP2, band interpolation and Boltzmann transport (6 atoms, 2 bands, 567 irreducible k-points): 5 s on 4 vCPUs (AMD EPYC).", "Together these used 16 vCPU-minutes."]}}